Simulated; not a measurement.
{"formula": "InAlO3", "space_group": "R-3", "property": "electric field gradients and quadrupole couplings", "method": {"name": "r²SCAN", "program": "dft", "known_error": "In our tests on 74 crystals, 83 quadrupole couplings of various elements lay typically 10% from the measured ones, and within 25% four times in five, though small ones can be far off."}, "notes": ["The gradients are for atoms at rest. Vzz is the tensor's principal value of largest size. A coupling is the size of eQVzz/h, for the isotope's tabulated quadrupole moment Q (Stone, IAEA, INDC(NDS)-0833, 2021).", "Spin–orbit coupling is left out, which can move the gradients at and beside In. In our tests it moved some heavy elements' by next to nothing, and Bi's in Bi₂Se₃ by over half.", "The remaining notes are on the crystal's structure and ground state.", "The gap in r²SCAN is typically 20 to 30% too narrow, by our tests."], "caution": "The crystal's structure or ground state is in some doubt; see the notes after the results.", "structure": {"cell": {"a": 5.095, "c": 14.016}, "sites": [["In", "6c", 0, 0, 0.1362], ["Al", "6c", 0, 0, 0.3457], ["O", "18f", 0.0175, 0.3839, 0.9243]], "relaxed_in": "r²SCAN", "starting_structure": "a calculated one from the Open Quantum Materials Database"}, "values": {"sites": {"In": {"Vzz_1e21_V_per_m2": 5.31, "asymmetry": 0.0, "isotope": "115In", "quadrupole_coupling_size_MHz": 99.2, "highest_NQR_line_MHz": 16.5}, "Al": {"Vzz_1e21_V_per_m2": 0.5, "asymmetry": 0.0, "Vzz_axis": "along c", "isotope": "27Al", "quadrupole_coupling_size_MHz": 1.79, "highest_NQR_line_MHz": 0.536}, "O": {"Vzz_1e21_V_per_m2": -3.84, "asymmetry": 0.79, "isotope": "17O", "quadrupole_coupling_size_MHz": 2.38, "highest_NQR_line_MHz": 0.651}}}, "ground_state": {"method": "r²SCAN", "program": "dft", "energy_above_hull_meV_per_atom": 60, "magnetic_order": "none"}, "notes_on_the_results": {"notes": ["By Löwdin's projections, Al's p orbital along the axis of Vzz holds 0.41 electrons, and the two across it 0.42 each on average. These counts move charge from anions to cations, so they compare only between sites with like neighbours, and to about 0.03 electron. In our tests an imbalance of under 0.2 electron followed the gradient poorly.", "The remaining notes are on the crystal's structure and ground state.", "Another structure of this formula, one from the Materials Project in space group P6_3/mmc, lies 28 meV per atom below the crystal."]}, "run_times": {"this_property": ["r²SCAN single point with electric field gradients (10 atoms, 432 k-points): 8 s on 4 vCPUs (AMD EPYC).", "r²SCAN single point (10 atoms, 432 k-points): 11 s on 4 vCPUs (AMD EPYC).", "Together these used 76 vCPU-seconds."]}}